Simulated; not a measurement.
{"material": "amorphous SiO₂/largely crystalline HfO₂ with an oxide layer of 75% Dy and 25% Ta", "family": "dipole layers between amorphous silica and largely crystalline hafnia", "design": {"dopant": "Dy", "codopant": "Ta", "share": 25}, "added_cations_1e14_per_cm2": {"Dy": 5.44, "Ta": 1.81}, "method": "Learned potentials made this structure. NEP89 quenched the two films, and PET-MAD relaxed them, and then, with every mass set to 25 u, melted the middle of the stack at 5000 K, held it at 3200 K for 4.5 ps, cooled it to 1400 K in 9 ps and then to 100 K, and relaxed it. r²SCAN in our DFT code at 500 eV (PAW, Γ point, dipole correction) then relaxed it for up to 12 steps, towards 0.12 eV/Å. Atoms tagged 0 stayed where the potentials put them, and those tagged 2 moved as one body. The undoped stacks' and crystalline oxides' values were calculated beforehand in our DFT code, with the same PAW files. A threshold shift is the vacuum step of a blank, which is the same stack with a layer of HfO₂, less this stack's. The learned potential is poor for open 4f shells, so it melted Y in place of Dy, and only the DFT relaxation tells the two apart. There Dy is trivalent, with its 4f electrons held in the core, so their levels are left out of the gap.", "check_against_measurements": "This method missed its check: for six elements, differences between mean shifts were 0.32 V off, where 0.25 was allowed and predicting no change gives 0.44. That supports a large change's direction, and not its size. The other quantities are unchecked. Measured with Dy alone, in other stacks: about −0.25 V from a 1 nm cap, of which an unknown share reached the interface (Van Elshocht et al., Journal of Vacuum Science and Technology B 27, 209, 2009).", "limits": "There is no silicon channel, gate metal or fixed charge, and the layer was put at the interface by hand. The potentials have no explicit long-range electrostatics. PET-MAD's energies favour large dipoles more than r²SCAN's do, so it probably exaggerates differences between layers. The slab's free faces can set its gap. The melt's height is fixed by an assumed volume for each oxide, which the added thickness mostly repeats.", "note": "This is one small glass. Its step scatters from glass to glass by 0.6 to 1.2 V, depending on the layer, so only the mean of many is a prediction. A state's shares are as our DFT code divides it among the atoms, and another division would give other shares.", "caution": "Some of these results are doubtful; see the notes after them.", "zero_of_the_shifts": "The blank only adds HfO₂ to HfO₂, which should shift nothing, yet its vacuum step lies 0.26 ± 0.05 V from that of the stack with no layer, for an unknown cause. So the zero of these shifts is unsure by about that much, and those from the blank were mostly more negative than the measured ones.", "threshold_shift_of_all_cells_V": {"mean": -0.302, "standard_error": 0.072, "cells": 127, "mean_from_the_stack_with_no_layer": -0.039}, "r2SCAN": {"vacuum_step_hafnia_less_silica_eV": -1.208, "slab_gap_eV": 4.426, "highest_filled_state_shares": {"Si": 0.0, "O": 0.95, "Hf": 0.05, "Ta": 0.0, "Dy": 0.0}, "lowest_empty_state_shares": {"Si": 0.0, "O": 0.42, "Hf": 0.55, "Ta": 0.02, "Dy": 0.01}, "threshold_shift_V": -0.408, "largest_force_left_eV_per_angstrom": 0.416, "dopants": {"Dy": {"effective_coordination_number": 5.41, "oxygen_bond_angstrom": 2.256, "share_of_its_oxygens_on_Si": 0.44, "share_of_its_oxygens_on_Hf": 0.56}, "Ta": {"effective_coordination_number": 4.72, "oxygen_bond_angstrom": 1.936, "share_of_its_oxygens_on_Si": 0.2, "share_of_its_oxygens_on_Hf": 0.7}}, "Si_O_Si_bridges": 43, "oxygens_on_one_Si": 11, "O_O_bonds": 0}, "structure_from_the_learned_potentials": {"cell_angstrom": [10.5, 10.5, 29.0], "elements": "Si O Si O O O O O O Si O O O O Si Si O Si O Si O O O O Si O Si Si O O Si O O Si Si Si O O O Si O Si O O O Si Si Si Si O O O O O O O O O O O Si Si O O Si O O Si O O O O Hf O O O O O O O O O O O Hf Hf Hf O Hf O O O O O Hf Hf O O Hf O Hf O O O Hf O O O O Hf Hf O O Hf O O O O Hf Hf O O Hf Hf O O Hf O O Hf O O O Hf Hf O O O Hf O Hf O Hf O O O O Ta Dy Dy Dy O O O O O O O Ta O Dy Dy O O Dy O", "tags": "1110101011001010111000011000011000001001101011011110011011100010000111001111212221121112122211122121222212112221222121112112111221111221122122221111111111111111111111", "positions_angstrom": [[6.239, 8.5, 11.476], [10.172, 0.941, 10.078], [2.43, 8.993, 11.569], [9.895, 1.526, 6.112], [6.124, 2.917, 12.417], [2.95, 8.216, 5.39], [8.927, 7.213, 14.456], [3.954, 6.67, 8.815], [8.089, 1.676, 11.625], [8.945, 0.446, 11.007], [7.539, 0.433, 5.344], [5.524, 9.154, 5.315], [5.341, 7.514, 12.426], [8.316, 4.594, 7.756], [7.675, 7.966, 15.201], [4.426, 3.384, 8.638], [3.563, 1.838, 12.316], [7.23, 4.576, 8.925], [1.722, 10.454, 11.602], [0.412, 2.685, 6.655], [1.203, 8.597, 7.302], [1.874, 0.763, 8.28], [1.94, 2.366, 6.239], [7.392, 6.065, 9.575], [8.06, 6.286, 11.034], [10.326, 4.081, 6.09], [7.068, 9.426, 5.785], [8.041, 10.284, 8.385], [0.317, 2.795, 8.284], [5.64, 8.498, 9.945], [1.987, 1.554, 11.931], [9.375, 7.399, 7.336], [2.1, 6.208, 6.884], [9.219, 7.242, 5.718], [4.06, 9.236, 6.045], [2.875, 1.327, 7.09], [1.778, 2.3, 10.484], [3.12, 4.274, 8.31], [8.546, 5.795, 5.393], [7.635, 3.362, 11.765], [7.545, 9.517, 14.916], [1.636, 7.568, 6.112], [6.216, 7.272, 15.046], [5.764, 4.244, 8.285], [7.655, 3.569, 10.128], [4.538, 3.066, 11.826], [8.265, 1.59, 6.221], [4.284, 8.244, 9.094], [0.504, 6.888, 10.459], [4.595, 3.002, 10.203], [7.888, 10.19, 9.978], [0.289, 7.352, 5.185], [3.415, 0.221, 6.046], [1.247, 7.749, 11.684], [3.117, 8.791, 10.119], [9.588, 9.929, 8.049], [7.299, 5.21, 12.014], [6.24, 9.887, 12.313], [9.292, 10.064, 12.317], [7.849, 1.303, 7.799], [10.303, 8.498, 8.099], [2.657, 5.803, 8.359], [9.714, 6.116, 11.095], [7.112, 9.356, 7.417], [8.732, 4.411, 6.212], [4.313, 8.902, 7.596], [8.168, 8.371, 5.184], [0.895, 1.658, 9.286], [0.932, 2.025, 13.035], [10.406, 8.127, 9.637], [4.19, 2.051, 7.735], [7.878, 3.098, 5.719], [4.847, 7.138, 16.803], [0.649, 2.617, 16.084], [0.832, 6.039, 20.101], [3.08, 8.895, 13.009], [0.756, 4.134, 23.815], [8.88, 2.929, 18.484], [4.258, 4.135, 23.815], [0.757, 9.384, 23.816], [9.509, 1.725, 21.806], [4.192, 0.333, 20.226], [6.118, 3.349, 19.41], [7.757, 9.382, 23.815], [10.493, 0.708, 16.252], [5.1, 1.953, 16.46], [6.199, 6.979, 19.679], [4.259, 9.383, 23.815], [2.545, 7.112, 19.66], [6.008, 9.7, 21.996], [6.006, 1.727, 21.806], [9.509, 9.7, 21.995], [7.999, 8.144, 19.624], [6.137, 5.883, 17.925], [0.147, 3.73, 17.667], [2.507, 8.233, 23.386], [4.254, 6.943, 23.753], [1.652, 4.905, 17.111], [9.508, 2.983, 23.388], [4.056, 5.808, 15.245], [4.258, 5.568, 22.285], [7.76, 4.134, 23.816], [7.76, 6.941, 23.756], [4.259, 1.693, 23.762], [9.481, 6.775, 19.576], [2.507, 4.452, 21.997], [3.139, 6.857, 17.737], [6.314, 0.808, 17.739], [9.508, 4.447, 21.993], [6.008, 2.983, 23.389], [9.508, 8.232, 23.387], [7.695, 0.577, 20.043], [0.758, 6.941, 23.76], [4.259, 0.321, 22.29], [2.502, 6.979, 21.802], [4.306, 6.26, 20.146], [0.758, 1.692, 23.761], [5.664, 8.352, 18.29], [7.264, 4.198, 18.135], [10.26, 3.207, 14.184], [2.51, 1.73, 21.807], [6.439, 3.402, 16.518], [9.6, 1.382, 19.634], [2.508, 2.985, 23.39], [0.669, 0.271, 20.203], [2.412, 9.0, 19.119], [2.42, 0.658, 19.126], [6.009, 4.45, 21.997], [6.009, 6.976, 21.804], [5.72, 1.455, 19.569], [7.768, 5.626, 20.093], [1.749, 0.264, 17.263], [5.488, 0.847, 14.837], [7.759, 0.318, 22.288], [0.757, 5.57, 22.286], [9.44, 0.262, 17.873], [3.974, 8.736, 15.971], [7.758, 1.691, 23.758], [0.759, 0.32, 22.289], [9.291, 5.41, 18.019], [7.76, 5.567, 22.286], [9.511, 6.976, 21.804], [6.008, 8.233, 23.386], [2.509, 9.704, 21.998], [8.742, 3.548, 12.969], [4.085, 4.478, 12.413], [0.454, 9.626, 15.212], [9.874, 6.536, 16.291], [7.57, 9.587, 18.052], [10.426, 8.586, 13.47], [5.525, 5.65, 13.413], [7.734, 7.798, 11.488], [1.421, 4.478, 14.129], [0.07, 7.547, 17.898], [9.192, 1.53, 14.87], [0.897, 2.391, 18.916], [8.225, 7.723, 16.723], [9.665, 4.725, 15.699], [2.61, 4.596, 15.512], [1.493, 6.021, 9.528], [7.438, 0.855, 13.666], [4.88, 9.29, 14.077], [0.899, 7.05, 15.389], [3.991, 1.784, 18.212], [1.923, 8.612, 16.819], [3.565, 3.042, 15.631]]}, "structure_after_r2SCAN": {"cell_angstrom": [10.5, 10.5, 29.0], "elements": "Si O Si O O O O O O Si O O O O Si Si O Si O Si O O O O Si O Si Si O O Si O O Si Si Si O O O Si O Si O O O Si Si Si Si O O O O O O O O O O O Si Si O O Si O O Si O O O O Hf O O O O O O O O O O O Hf Hf Hf O Hf O O O O O Hf Hf O O Hf O Hf O O O Hf O O O O Hf Hf O O Hf O O O O Hf Hf O O Hf Hf O O Hf O O Hf O O O Hf Hf O O O Hf O Hf O Hf O O O O Ta Dy Dy Dy O O O O O O O Ta O Dy Dy O O Dy O", "tags": "1110101011001010111000011000011000001001101011011110011011100010000111001111212221121112122211122121222212112221222121112112111221111221122122221111111111111111111111", "positions_angstrom": [[6.248, 8.445, 11.408], [10.127, 0.969, 10.085], [2.44, 8.953, 11.509], [9.895, 1.526, 6.112], [6.112, 2.947, 12.406], [2.95, 8.216, 5.39], [8.965, 7.328, 14.16], [3.954, 6.67, 8.815], [7.948, 1.571, 11.616], [8.915, 0.413, 11.011], [7.539, 0.433, 5.344], [5.524, 9.154, 5.315], [5.226, 7.484, 12.241], [8.316, 4.594, 7.756], [7.725, 7.881, 15.026], [4.426, 3.384, 8.638], [3.602, 1.721, 12.254], [7.23, 4.541, 8.918], [1.7, 10.398, 11.503], [0.412, 2.685, 6.655], [1.203, 8.597, 7.302], [1.874, 0.763, 8.28], [1.94, 2.366, 6.239], [7.388, 6.017, 9.585], [8.088, 6.227, 11.031], [10.326, 4.081, 6.09], [7.068, 9.426, 5.785], [8.041, 10.284, 8.385], [0.317, 2.795, 8.284], [5.711, 8.497, 9.859], [2.007, 1.48, 11.91], [9.375, 7.399, 7.336], [2.1, 6.208, 6.884], [9.219, 7.242, 5.718], [4.06, 9.236, 6.045], [2.875, 1.327, 7.09], [1.756, 2.282, 10.501], [3.12, 4.274, 8.31], [8.546, 5.795, 5.393], [7.648, 3.286, 11.704], [7.451, 9.46, 15.088], [1.636, 7.568, 6.112], [6.257, 7.187, 14.822], [5.764, 4.244, 8.285], [7.644, 3.487, 10.075], [4.535, 2.981, 11.766], [8.265, 1.59, 6.221], [4.326, 8.233, 9.073], [0.506, 6.844, 10.416], [4.638, 2.894, 10.155], [7.89, 10.137, 9.968], [0.289, 7.352, 5.185], [3.415, 0.221, 6.046], [1.319, 7.671, 11.596], [3.193, 8.807, 10.102], [9.588, 9.929, 8.049], [7.35, 5.132, 11.994], [6.277, 9.785, 12.32], [9.282, 10.038, 12.313], [7.849, 1.303, 7.799], [10.303, 8.498, 8.099], [2.657, 5.803, 8.359], [9.734, 6.071, 11.059], [7.112, 9.356, 7.417], [8.732, 4.411, 6.212], [4.313, 8.902, 7.596], [8.168, 8.371, 5.184], [0.878, 1.651, 9.291], [1.022, 1.895, 13.091], [10.409, 8.108, 9.63], [4.19, 2.051, 7.735], [7.878, 3.098, 5.719], [4.87, 6.931, 16.495], [0.49, 2.646, 16.193], [0.739, 5.363, 19.654], [2.968, 8.885, 13.004], [0.69, 3.657, 23.463], [8.967, 2.746, 18.394], [4.192, 3.657, 23.463], [0.691, 8.906, 23.464], [9.443, 1.248, 21.454], [4.202, -0.107, 19.902], [6.17, 3.028, 19.084], [7.691, 8.905, 23.463], [10.53, 0.683, 16.119], [4.979, 1.874, 16.312], [6.142, 6.664, 19.36], [4.193, 8.906, 23.464], [2.463, 6.642, 19.243], [5.942, 9.223, 21.644], [5.94, 1.25, 21.454], [9.443, 9.222, 21.643], [7.911, 7.835, 19.319], [6.097, 5.602, 17.609], [0.247, 3.647, 17.945], [2.441, 7.755, 23.034], [4.188, 6.465, 23.401], [1.075, 5.05, 16.761], [9.442, 2.506, 23.036], [4.043, 5.802, 14.89], [4.192, 5.09, 21.933], [7.694, 3.656, 23.464], [7.694, 6.464, 23.404], [4.193, 1.216, 23.411], [9.399, 6.523, 19.261], [2.441, 3.975, 21.645], [3.095, 6.359, 17.274], [6.201, 0.568, 17.43], [9.443, 3.97, 21.641], [5.942, 2.505, 23.037], [9.443, 7.755, 23.035], [7.65, 0.205, 19.707], [0.692, 6.464, 23.408], [4.193, -0.156, 21.938], [2.436, 6.501, 21.45], [4.223, 5.87, 19.766], [0.693, 1.215, 23.41], [5.615, 8.078, 18.025], [7.296, 3.954, 17.844], [10.257, 3.155, 14.1], [2.444, 1.253, 21.456], [6.48, 3.142, 16.225], [9.561, 1.038, 19.358], [2.442, 2.507, 23.038], [0.584, -0.183, 19.865], [2.452, 8.547, 18.843], [2.408, 0.394, 19.012], [5.943, 3.973, 21.646], [5.943, 6.499, 21.452], [5.672, 1.156, 19.282], [7.697, 5.291, 19.768], [1.752, 0.127, 17.157], [5.317, 0.791, 14.68], [7.693, -0.16, 21.936], [0.691, 5.092, 21.934], [9.384, 0.042, 17.58], [3.948, 8.575, 15.858], [7.692, 1.214, 23.406], [0.693, -0.157, 21.937], [9.177, 5.178, 17.709], [7.694, 5.09, 21.934], [9.445, 6.498, 21.452], [5.942, 7.756, 23.034], [2.443, 9.227, 21.647], [8.933, 3.454, 12.695], [3.992, 4.397, 12.241], [0.553, 9.624, 15.078], [9.943, 6.289, 16.035], [7.504, 9.354, 17.717], [10.568, 8.571, 13.357], [5.457, 5.582, 13.171], [7.722, 7.729, 11.474], [1.472, 4.38, 14.076], [0.097, 7.336, 17.792], [9.204, 1.478, 14.744], [0.957, 2.122, 18.972], [8.293, 7.45, 16.5], [9.402, 4.764, 15.147], [2.532, 4.778, 15.477], [1.47, 5.972, 9.483], [7.391, 0.761, 13.689], [4.816, 9.213, 13.986], [0.936, 7.006, 15.116], [3.935, 1.607, 18.114], [1.883, 8.482, 16.618], [3.457, 3.245, 15.862]]}, "notes_on_the_results": {"known_limit": "Where our DFT code holds a lanthanide's 4f shell in the core, it uses pslibrary's PAW files with an added f projector. That projector was set by agreement with VASP, so a repeat in VASP isn't wholly independent. "}, "run_times": ["melt and quench of 2 cells with the learned potential PET-MAD, 64 runs (166 atoms): 2,088 to 6,981 s each on 4 vCPUs (AMD EPYC, Intel Xeon).", "r²SCAN relaxation in our DFT code, 127 runs (166 atoms): 126 to 1,321 s each on 16 vCPUs (AMD EPYC, Intel Xeon).", "HSE06 single point in our DFT code, 4 runs (166 atoms): 553 to 970 s each on 16 vCPUs (AMD EPYC, Intel Xeon)."]}